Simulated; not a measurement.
{"formula": "BaSiO3", "space_group": "R-3m", "property": "effective masses", "method": {"name": "r²SCAN without spin–orbit coupling or phonons, as the bare bands' conductivity masses, averaged over each edge's carriers at 300 K", "program": "The DFT code and BoltzTraP2 26.3.1", "known_error": "In our tests against HSE06 with spin–orbit coupling, r²SCAN's mean masses were 8% off for the electrons of 12 semiconductors and 13% off for the holes of nine, which were mostly too light."}, "notes": ["A carrier's mass is the harmonic mean over directions.", "The distance to the next band is the least at one k-point, among the states within 0.1 eV of the edge.", "Coordinates of k are in the reciprocal axes of the conventional cell.", "The remaining notes are on the crystal's structure and ground state.", "A real form can lie above another if it is made at high pressure or temperature. DFT can also misrank two forms, as r²SCAN puts rutile above anatase, and hcp Co above bcc.", "The gap in r²SCAN is typically 20 to 30% too narrow, by our tests."], "structure": {"cell": {"a": 5.552, "c": 19.966}, "sites": [["Ba", "3a", 0, 0, 0], ["Ba", "6c", 0, 0, 0.2135], ["Si", "3b", 0, 0, 0.5], ["Si", "6c", 0, 0, 0.3805], ["O", "9e", 0.5, 0, 0], ["O", "18h", 0.1413, 0.8587, 0.5583]], "relaxed_in": "r²SCAN", "starting_structure": "a calculated one from the Materials Project"}, "values": {"electron_mass_mₑ": 0.44, "electron_masses_by_direction_mₑ": {"in the ab plane": 0.37, "along c": 0.71}, "electron_density_of_states_mass_mₑ": 0.45, "effective_density_of_conduction_states_at_300_K_per_cm3": 7.5e+18, "conduction_bottom_at": "Γ", "distance_to_the_next_conduction_band_eV": 1.49, "hole_mass_mₑ": 2.3, "hole_masses_by_direction_mₑ": {"in the ab plane": 2.1, "along c": 2.5}, "hole_density_of_states_mass_mₑ": 2.1, "effective_density_of_valence_states_at_300_K_per_cm3": 7.5e+19, "valence_top_at": "zone-boundary point k = (0, 0, 1.5)", "distance_to_the_next_valence_band_eV": 0.36}, "ground_state": {"method": "r²SCAN", "program": "dft", "energy_above_hull_meV_per_atom": 256, "magnetic_order": "none"}, "notes_on_the_results": {"notes": ["The remaining notes are on the crystal's structure and ground state.", "The crystal lies 256 meV per atom above another structure of this formula, one from the Materials Project in space group C2/c."]}, "run_times": {"this_property": ["r²SCAN single point with band energies, 3 runs (15 atoms, 4×4×4 k-mesh): from 5 s (bands at 40 k-points) to 14 s (bands at 22 k-points) on 4 vCPUs, summing to 26 s.", "r²SCAN single point with band energies, 3 runs (15 atoms, 4×4×4 k-mesh): from 7 s (bands at 103 k-points) to 22 s (bands at 320 k-points) on 16 vCPUs, summing to 40 s.", "BoltzTraP2, band interpolation and Boltzmann transport (15 atoms, 4 bands, 204 irreducible k-points): 17 s on 4 vCPUs (AMD EPYC).", "Together these used 14 vCPU-minutes."]}}